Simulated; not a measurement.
{"formula": "TiPd3", "space_group": "P6_3/mmc", "property": "plasma frequency and Fermi velocity", "method": {"name": "r²SCAN", "program": "The DFT code and BoltzTraP2 26.3.1", "known_error": "In our tests on 28 metals, its plasma frequencies missed the measured ones by 13% in the median and were mostly too high, most of all in the magnets Fe and FeSn, at 1.7 and 2.6 times the measured."}, "notes": ["BoltzTraP2 interpolated the bands from 95 irreducible k-points. The sums over the Fermi surface are at 300 K, without spin–orbit coupling. The plasma frequency is Drude's, unscreened. All electrons are taken to have one mean free path λ, which isn't calculated. Correlations that make electrons heavier are left out."], "structure": {"cell": {"a": 5.506, "c": 8.993}, "sites": [["Ti", "2a", 0, 0, 0], ["Ti", "2c", "1/3", "2/3", 0.25], ["Pd", "6g", 0.5, 0, 0], ["Pd", "6h", 0.8336, 0.6672, 0.25]], "relaxed_in": "r²SCAN", "starting_structure": "a calculated one from the Materials Project"}, "values": {"plasma_frequency_eV": 2.39, "rms_fermi_velocity_1e5_m_per_s": 3.09, "resistivity_times_mean_free_path_1e-16_ohm_m2": 37.1, "lowest_plasma_frequency_eV": 2.27, "highest_plasma_frequency_eV": 2.59, "resistivity_times_mean_free_path_along_best_axis_1e-16_ohm_m2": 27.3, "resistivity_times_mean_free_path_along_worst_axis_1e-16_ohm_m2": 45.1}, "ground_state": {"method": "r²SCAN", "program": "dft", "energy_above_hull_meV_per_atom": 0, "magnetic_order": "none"}, "notes_on_the_results": {"notes": ["The plasma frequency is 2.27 eV in the ab plane and 2.59 along c, with a root mean square of 2.39.", "The resistivity times λ is 45.1 × 10⁻¹⁶ Ω m² in the ab plane and 27.3 along c, with a harmonic mean of 37.1."]}, "run_times": {"this_property": ["r²SCAN single point with band energies, 3 runs (16 atoms, 245 k-points): from 11 s (bands at 48 k-points) to 38 s (bands at 320 k-points) on 16 vCPUs (AMD EPYC), summing to 69 s.", "BoltzTraP2, band interpolation and Boltzmann transport, 2 runs (16 atoms, 10 bands): 4 s (48 irreducible k-points) and 4 s (95 irreducible k-points) on 4 vCPUs (Intel Xeon).", "Together these used 19 vCPU-minutes."]}}